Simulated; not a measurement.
{"formula": "AgCuOTe", "space_group": "P4/nmm", "property": "Bader charges", "method": {"name": "r²SCAN, with Bader's analysis of the density", "program": "our DFT code", "known_error": "In our tests on over 100 crystals, our DFT code's and VASP's mean charges of an element differed by 0.01 e in the median, and by about 0.3 e at most, in perchlorates, where our DFT code's match a calculation with all the electrons."}, "notes": ["A Bader charge is not an oxidation state: in a salt it's usually smaller, and in an alloy it also counts how the atoms share the space.", "Our own script averages the atoms' charges, and gives any maximum of the density on a bond between two like atoms of a non-metal or metalloid to those atoms.", "Electrons between the atoms, as in an electride, count as an atom's unless the density has a maximum there.", "The values leave out spin–orbit coupling.", "The remaining notes are on the crystal's structure and ground state.", "r²SCAN binds monovalent Cu in oxides too weakly against divalent Cu and the metal, by about 0.1 eV for each Cu atom in our test against measurement. So it makes Cu₂O unstable against CuO and Cu, though the real one is stable.", "r²SCAN can give a metal moments that are too large, or that the real one lacks, and can choose the wrong order."], "caution": "The crystal's structure or ground state is in some doubt; see the notes after the results.", "values": {"mean_charges_e": {"Ag": 0.18, "Cu": 1.13, "O": -1.12, "Te": -0.2}, "mean_basin_volumes_Å3": {"Ag": 19.8, "Cu": 11.6, "O": 13.5, "Te": 33.3}}, "structure": {"origin_choice": 2, "cell": {"a": 3.807, "c": 10.79}, "sites": [["Ag", "2c", 0.25, 0.25, 0.4173], ["Cu", "2c", 0.25, 0.25, 0.9692], ["O", "2a", 0.75, 0.25, 0], ["Te", "2c", 0.25, 0.25, 0.6857]], "relaxed_in": "r²SCAN", "starting_structure": "a calculated one from the Open Quantum Materials Database"}, "ground_state": {"method": "r²SCAN", "program": "our DFT code", "energy_above_hull_meV_per_atom": 177, "magnetic_order": "antiferromagnetic"}, "notes_on_the_results": {"notes": ["The remaining notes are on the crystal's structure and ground state.", "The crystal's relaxation moved far from the starting structure."]}, "run_times": {"this_property": ["Our DFT code, r²SCAN single point with Bader charges (16 atoms, 294 k-points, spin-polarised): 35 s on 16 vCPUs (AMD EPYC)."]}}